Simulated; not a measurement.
{"formula": "CaBr2", "space_group": "P4_2/mnm", "property": "infrared spectrum", "method": {"name": "r²SCAN+rVV10, from the harmonic vibrations at Γ and the Born charges, with the response to a field in r²SCAN", "program": "dft", "known_error": "In our tests of r²SCAN on 200 measured infrared and Raman lines of 41 crystals, half of the frequencies were within 1.6% and nine in ten within 7%, soft ones worst, but no intensity was compared with a measurement."}, "notes": ["By symmetry, the optical modes are A1g + B1g + B2g + Eg, seen in Raman spectra alone; A2u + 3Eu, seen in infrared spectra alone; and A2g + 2B1u, seen in neither.", "Only a few kinds of bond are examined in naming a mode's motion, so it may also stretch others.", "The lines are at their harmonic, transverse frequencies, and a negative one is imaginary. Stability away from Γ wasn't calculated. Intensities are areas, averaged over directions and for a mole of the formula as it's written. A relative one has the largest as 100, and is null where symmetry forbids the line. Brackets give the direction of the field that is absorbed. Only the main shares of the kinetic energy are given.", "The remaining notes are on the crystal's structure and ground state.", "A measured crystal that otherwise matches it is reported with a distortion to a lower symmetry, which the calculated one lacks.", "A real form can lie above another if it is made at high pressure or temperature. DFT can also misrank two forms, as r²SCAN puts rutile above anatase, and hcp Co above bcc.", "The gap of a halide in r²SCAN+rVV10 is typically 25 to 35% too narrow, by our tests."], "caution": "The crystal's structure or ground state is in some doubt; see the notes after the results.", "structure": {"cell": {"a": 6.761, "c": 4.334}, "sites": [["Ca", "2a", 0, 0, 0], ["Br", "4f", 0.3013, 0.3013, 0]], "relaxed_in": "r²SCAN+rVV10", "starting_structure": "a calculated one from the Materials Project"}, "values": {"infrared_active_lines": 4, "strongest_line_cm-1": null, "as_calculated_for_the_unstable_structure": {"strongest_line_cm-1": 190, "its_intensity_km_per_mol": 295, "total_intensity_km_per_mol": 539, "highest_polar_longitudinal_frequency_cm-1": 263, "lines": [{"frequency_cm-1": -21, "symmetry": "B1g", "relative_intensity": null, "raman_active": true, "kinetic_energy": "Br 100%"}, {"frequency_cm-1": 54, "symmetry": "B1u", "relative_intensity": null, "raman_active": false, "kinetic_energy": "Br 76%, Ca 24%"}, {"frequency_cm-1": 55, "symmetry": "Eu (⊥ c)", "relative_intensity": 8, "raman_active": false, "kinetic_energy": "Br 82%, Ca 18%"}, {"frequency_cm-1": 63, "symmetry": "A2g", "relative_intensity": null, "raman_active": false, "kinetic_energy": "Br 100%"}, {"frequency_cm-1": 101, "symmetry": "Eg", "relative_intensity": null, "raman_active": true, "kinetic_energy": "Br 100%"}, {"frequency_cm-1": 136, "symmetry": "A1g", "relative_intensity": null, "raman_active": true, "kinetic_energy": "Br 100%"}, {"frequency_cm-1": 162, "symmetry": "B2g", "relative_intensity": null, "raman_active": true, "kinetic_energy": "Br 100%"}, {"frequency_cm-1": 190, "symmetry": "Eu (⊥ c)", "relative_intensity": 100, "raman_active": false, "kinetic_energy": "Ca 68%, Br 32%", "motion": "stretches Ca–Br"}, {"frequency_cm-1": 191, "symmetry": "A2u (∥ c)", "relative_intensity": 66, "raman_active": false, "kinetic_energy": "Ca 80%, Br 20%", "motion": "stretches Ca–Br"}, {"frequency_cm-1": 191, "symmetry": "B1u", "relative_intensity": null, "raman_active": false, "kinetic_energy": "Ca 76%, Br 24%", "motion": "stretches Ca–Br"}, {"frequency_cm-1": 212, "symmetry": "Eu (⊥ c)", "relative_intensity": 8, "raman_active": false, "kinetic_energy": "Ca 95%", "motion": "stretches Ca–Br"}]}}, "ground_state": {"method": "r²SCAN+rVV10", "program": "dft", "energy_above_hull_meV_per_atom": 12, "magnetic_order": "none"}, "notes_on_the_results": {"notes": ["No line or strength counts as a value, since the structure is unstable.", "The Born charges, as means over directions and each element's atoms, are 2.39 for Ca and −1.19 for Br. A line's dipole needn't follow from the mean Born charges, since their principal values run from −1.73 to −0.58 for Br.", "An imaginary frequency means that in r²SCAN+rVV10 the crystal would distort along that vibration. Moving the atoms along the vibration at 21i cm⁻¹ would lower the space group to Pnnm.", "The remaining notes are on the crystal's structure and ground state.", "The crystal lies 12 meV per atom above another structure of this formula, one from Alexandria in space group R-3m.", "Another structure of this formula, a measured one (COD 4031227) in space group Pnnm, lies 6 meV per atom below the crystal."]}, "run_times": {"this_property": ["r²SCAN+rVV10 finite-difference Γ-point phonons with their ground state (6 atoms, 48 k-points): 7 s on 16 vCPUs (Intel Xeon).", "r²SCAN DFPT permittivity and Born charges with their ground state (6 atoms, 48 k-points, further k-points of its own for the field's response): 13 s on 4 vCPUs (AMD EPYC).", "Together these used 2.7 vCPU-minutes."]}}